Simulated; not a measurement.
{"material": "monolayer HfS₂ on Y(0001)", "family": "contacts to monolayer semiconductors", "design": {"channel": "HfS2", "contact": "Y", "face": null}, "system": "monolayer HfS₂ on Y(0001)", "channel": "HfS₂", "contact": "Y", "contact_structure": "hcp", "contact_face": "(0001)", "method": "One unstrained sheet on a slab of the contact, relaxed in r²SCAN+rVV10 by our DFT code, with 0.1 eV of Gaussian smearing, from a structure that the learned potential PET-MAD had chosen and relaxed. The free sheet's HSE06 band edges, with spin–orbit shifts from r²SCAN in VASP, are placed by the electrostatic potential at the sheet's innermost atoms. The values are the cells' weighted mean.", "check_against_measurements": {"summary": "Against published spectra of 18 monolayers on clean conductors (such as those of Bruix et al.), hole barriers were 0.20 eV off (root mean square, and 0.64 at worst), and the change from one channel to another 0.13 eV off, while three monolayer transistors' electron barriers (Xing et al. and Liu et al.) were 0.16 to 0.63 eV under the calculated ones. The change from one contact to another is much less sure: in those spectra it was 0.23 eV off, no better than predicting no change (0.20), and in devices, mostly of thicker flakes that were calculated as one sheet, it was 0.34 eV off against 0.42, a gain that rests on one laboratory's series, with only 5 of 14 large calculated changes measured at half their size or more. One more measured contact gave no result, as its relaxation didn't settle. A later comparison, with one spectrum each of MoSSe, WSSe, PtTe₂, phosphorene, arsenene and PbI₂ (such as that of Sakano et al.), was worse: their hole barriers were 0.38 eV off (0.73 for phosphorene), and a change of channel 0.41 eV, against 0.73 for predicting none. Beyond those, only the dichalcogenides of Mo and W, PtSe₂, InSe and GaSe were compared. The other properties, the metallic compounds and most of the other contacts weren't.", "properties": {"electron barrier": {"bar": "missed, with an error of 0.23 eV in a change of contact in spectra, against 0.20 for predicting no change, though it met the bar in devices and, over all the spectra, for a change of channel", "least_change_taken_as_resolved": "0.45 eV"}, "hole barrier": {"bar": "missed, with an error of 0.23 eV in a change of contact in spectra, against 0.20 for predicting no change, though it met the bar in devices and, over all the spectra, for a change of channel", "least_change_taken_as_resolved": "0.45 eV"}}, "failed": {"a barrier's change between two contacts, against spectra": "an error in a change of 0.23 eV, against a bar of 0.40 and 0.20 for predicting no change, though it beat that against devices"}}, "limits": "This is an ideal, clean and static contact to an undoped sheet, unlike a metal that is evaporated straight onto one. The free sheet's edges are moved rigidly, which leaves out the contact's screening of the gap and the mixing of their states. Barriers read from transistors can be far lower. Only pure Fe, Co and Ni have spin, and no charge density wave is looked for, though a contact's free top layer can relax into one. The sheet can shift one thin slab's work function by up to about 0.3 eV.", "caution": "Some of these results are doubtful; see the notes after them.", "definitions": "The electron barrier is the sheet's conduction edge less the Fermi level, and the hole barrier the Fermi level less its valence edge. The spacing is between the two facing planes of atoms. The work of separation parts the two without letting either relax.", "free_sheet": {"structure": "1T", "lattice_A": [3.633, 3.633], "ionisation_energy_eV": 6.946, "electron_affinity_eV": 4.893}, "values": {"electron_barrier_eV": 0.314, "hole_barrier_eV": 1.739, "work_function_of_slab_underside_eV": 3.372, "vacuum_level_change_on_adding_sheet_eV": 1.815, "rigid_work_of_separation_J_per_m2": 2.839, "spacing_between_outer_planes_A": 1.719}, "cells": [{"contact_thickness": "4 planes", "contact_strains": [-0.0096, -0.0096], "area_A2": 11.43, "weight": 0.5, "values": {"electron_barrier_eV": 0.316, "hole_barrier_eV": 1.737, "work_function_of_slab_underside_eV": 3.372, "vacuum_level_change_on_adding_sheet_eV": 1.818, "rigid_work_of_separation_J_per_m2": 2.836, "spacing_between_outer_planes_A": 1.719}, "largest_force_eV_per_A": 0.017, "structure_from_learned_potential": {"cell_A": [[3.633, 0.0, 0.0], [-1.817, 3.146, 0.0], [0.0, 0.0, 27.202]], "symbols": ["Hf", "S", "S", "Y", "Y", "Y", "Y"], "positions_A": [[1.822, 1.04, 18.776], [1.822, 3.138, 20.202], [3.639, 2.088, 17.264], [0.005, -0.011, 15.539], [0.0, 2.098, 12.654], [0.0, 0.0, 9.76], [0.0, 2.098, 7.0]]}, "structure_after_dft": {"cell_A": [[3.633, 0.0, 0.0], [-1.817, 3.146, 0.0], [0.0, 0.0, 27.202]], "symbols": ["Hf", "S", "S", "Y", "Y", "Y", "Y"], "positions_A": [[1.815, 1.038, 18.781], [1.815, 3.135, 20.203], [3.632, 2.087, 17.287], [-0.001, -0.01, 15.568], [0.0, 2.098, 12.631], [0.0, 0.0, 9.766], [0.0, 2.098, 6.956]]}}, {"contact_thickness": "5 planes", "contact_strains": [-0.0096, -0.0096], "area_A2": 11.43, "weight": 0.5, "values": {"electron_barrier_eV": 0.313, "hole_barrier_eV": 1.74, "work_function_of_slab_underside_eV": 3.372, "vacuum_level_change_on_adding_sheet_eV": 1.812, "rigid_work_of_separation_J_per_m2": 2.842, "spacing_between_outer_planes_A": 1.72}, "largest_force_eV_per_A": 0.025, "structure_from_learned_potential": {"cell_A": [[3.633, 0.0, 0.0], [-1.817, 3.146, 0.0], [0.0, 0.0, 30.076]], "symbols": ["Hf", "S", "S", "Y", "Y", "Y", "Y", "Y"], "positions_A": [[1.822, 1.036, 21.649], [1.822, 3.133, 23.076], [3.638, 2.085, 20.137], [0.005, -0.013, 18.412], [0.0, 2.098, 15.529], [0.0, 0.0, 12.643], [0.0, 2.098, 9.755], [0.0, 0.0, 7.0]]}, "structure_after_dft": {"cell_A": [[3.633, 0.0, 0.0], [-1.817, 3.146, 0.0], [0.0, 0.0, 30.076]], "symbols": ["Hf", "S", "S", "Y", "Y", "Y", "Y", "Y"], "positions_A": [[1.814, 1.036, 21.655], [1.815, 3.134, 23.076], [3.631, 2.085, 20.16], [-0.001, -0.012, 18.44], [0.0, 2.098, 15.51], [0.0, 0.0, 12.648], [0.0, 2.098, 9.763], [0.0, 0.0, 6.944]]}}], "notes_on_the_results": {"notes": ["the sheet is bound by over 2 J/m², so mixed states probably fill its gap, and the barriers only say where the free sheet's edges would lie"]}, "run_times": ["starting structure from the learned potential PET-MAD, 2 runs (7 to 8 atoms): 12 to 14 s each on 16 vCPUs (AMD EPYC, Intel Xeon).", "r²SCAN+rVV10 relaxation in our DFT code, 2 runs (7 to 8 atoms): 14 to 36 s each on 16 vCPUs (AMD EPYC, Intel Xeon).", "r²SCAN+rVV10 single point in our DFT code, 2 runs (7 to 8 atoms): 16 to 46 s each on 16 vCPUs (AMD EPYC, Intel Xeon).", "r²SCAN+rVV10 single points on the whole and its two parts in our DFT code, 2 runs (7 to 8 atoms): 29 to 39 s each on 16 vCPUs (Intel Xeon)."]}